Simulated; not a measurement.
{"formula": "CaBi2SnO6", "space_group": "R3", "property": "band gap under pressure", "method": {"name": "r²SCAN, from cells of slightly less and more volume with the shape and atoms relaxed, at 0 K", "program": "dft", "known_error": "In our tests of r²SCAN on nine mostly stiff crystals without moments, the gap's dE/d ln V was on average 1.0 eV from the measured one and its dE/dP 7 meV per GPa, though a soft crystal's error per GPa can be many times that."}, "notes": ["The slopes leave out spin–orbit coupling, which can change them.", "The remaining notes are on the crystal's structure and ground state.", "With spin–orbit coupling a gap in r²SCAN is usually too narrow, so it needn't be nearer the real one than the gap without."], "caution": "Some of these results are doubtful; see the notes after them.", "values": {"gap_slope_with_pressure_meV_per_GPa": -3.2, "gap_slope_with_log_volume_eV": 0.24, "least_direct_gap_slope_with_log_volume_eV": 0.31, "hydrostatic_bulk_modulus_GPa": 72.4}, "structure": {"cell": {"a": 5.89, "c": 14.804}, "sites": [["Ca", "3a", 0, 0, 0], ["Bi", "3a", 0, 0, 0.2175], ["Bi", "3a", 0, 0, 0.717], ["Sn", "3a", 0, 0, 0.5082], ["O", "9b", 0.0111, 0.4187, 0.7793], ["O", "9b", 0.033, 0.7551, 0.6069]], "relaxed_in": "r²SCAN", "starting_structure": "a calculated one from the Alexandria database"}, "ground_state": {"method": "r²SCAN", "program": "dft", "energy_above_hull_meV_per_atom": 39, "band_gap_eV": 3.5, "band_gap_with_spin_orbit_eV": 3.0, "magnetic_order": "none"}, "notes_on_the_results": {"notes": ["With 2% less and more volume (steps of 0.02 in ln V), and the shape and atoms relaxed, the pressure changes by +1.61 and −1.29 GPa, which is a bulk modulus of 72.4 GPa. Each 1% of volume changes a by 0.21% and c by 0.58%.", "The r²SCAN gap changes by −4 meV when squeezed and by +5 meV when stretched, so dE/d ln V is 0.24 eV and dE/dP is −3.2 meV per GPa.", "The least direct gap changes by −4 meV when squeezed and by +9 meV when stretched, so its dE/d ln V is 0.31 eV and its dE/dP is −4.3 meV per GPa. The two sides differ, so that slope is rough.", "A slope of under 1 eV in the volume is within the method's error, so even its sign is unsure.", "The remaining notes are on the crystal's structure and ground state.", "Without spin–orbit coupling, a wide gap in r²SCAN of an oxide of Bi is typically within about 10% of the measured edge of absorption."]}, "run_times": {"this_property": ["r²SCAN relaxation in a fixed cell, 5 runs (10 atoms, 320 k-points): from 8 s (2 steps) to 22 s (6 steps) on 16 vCPUs (AMD EPYC), summing to 81 s.", "r²SCAN single point with band energies, 3 runs (10 atoms, 4×4×4 k-mesh): from 13 s (bands at 44 k-points) to 14 s (bands at 45 k-points) on 4 vCPUs (AMD EPYC), summing to 40 s.", "Together these used 24 vCPU-minutes."]}}